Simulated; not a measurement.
{"fragment": "Co(CH3C(O)CC(CH3)O)(acac)", "formula": "CoC10H13O4", "abbreviations": {"acac": "acetylacetonate, C5H7O2"}, "face": "CoSi₂(110)", "about": "Part of a network of reactions for the thermal atomic layer deposition of CoSi2 on itself. The slab was cut from the crystal at rev-vdW-DF2's lattice (a = 5.349 Å), and is 7.6 Å thick, with its lowest 60% of atoms held and Co and Si outermost. In rev-vdW-DF2 its surface energy is 16% above that of the lowest face that was tried, (111), at chemical potentials midway between those of the film's equilibria with its two neighbouring solids. In rev-vdW-DF2's tests of this slab with Cl, CO and an adatom, a finer k-mesh than the energies' moved an energy of adsorption by up to 0.03 eV (1.8%), a wider cell (where the site was the same) by 0.02 eV (1.3%), and more held layers by 0.03 eV (1.8%), where the percentages are of those energies' mean size.", "method": "Plane-wave PAW DFT. rev-vdW-DF2 made the structures and vibrations, from starts that learned potentials proposed, and r²SCAN+rVV10, optB88-vdW and RPBE are single points on those structures. optB88-vdW is close kin to rev-vdW-DF2, so their agreement shows little, and RPBE has no dispersion, so it binds large fragments too weakly. A star marks what is adsorbed. Each fragment is alone in its cell on a clean face, where a film that grows is crowded and rough. Energies are electronic, with no zero-point energy unless they say so. The slab is Co40Si80, with its lowest 72 atoms held, in a cell of 1.62 nm² by 25 Å, with a dipole correction. Its k-mesh is 2×2 shifted for structures and 2×2 shifted for energies, which are extrapolated from a Gaussian smearing of 0.2 eV. Each energy had a search for lower electronic states. rev-vdW-DF2's also tested for a magnet, and the other methods have spin only where it found one. Free molecules and solids were relaxed in rev-vdW-DF2 too, in cells and meshes of their own, and each method has one cutoff for them and the slab. Atoms count as bonded within 1.22 times the sum of their covalent radii plus 0.1 Å, and hollows of different stacking aren't told apart. Wavenumbers are with the slab held still, so by the reduced mass the stretch of a bond to one of its atoms is too low, by up to about half where that atom is much the lighter.", "search": "The learned potential PET-MAD relaxed 112 starts, which were made by docking it at random sites. It then tried 96 changes to the lowest. Another learned potential relaxed 144 more starts. DFT relaxed 5 of the proposed structures. Its state came from none of those searches' starts, but from a second search or a saddle's descent.", "known_errors": ["Against 9 binding energies of H, O and small molecules on Ru, Rh and Ir, derived from measurements, the mean absolute error was 0.33 eV (29% of the mean size) in rev-vdW-DF2, 0.49 (43%) in r²SCAN+rVV10, 0.33 (29%) in optB88-vdW and 0.29 (25%) in RPBE. In rev-vdW-DF2, all of them were too strong. RPBE's error is mostly that of NH₃ and two alkanes, which it binds too weakly or not at all. In rev-vdW-DF2, 7 differences between them of over 0.2 eV (0.61 on average) were 25% off, and 100% had the right sign. So rev-vdW-DF2 missed our pass mark (0.2 eV and 25%, with differences under 50% off and 85% right in sign). Trends between faces are barely tested. No measured case had a halogen, a precursor or a large ligand, or was on Mo or a compound.", "In all 26 whole reactions that were checked against tabulated enthalpies (of metal halides, carbonyls and RuO₄), all four methods put the way from the gaseous precursor to the film too far uphill, by a mean 1.6 to 1.9 eV a molecule (47% to 57% of the mean size). Their spread doesn't show this error, and how it's shared among the steps is unknown.", "A random 75 early fragments were searched again, about three times as hard and from another seed. In rev-vdW-DF2 that found a state over 0.1 eV lower (3% of a mean formation energy) in 6 of them, by at most 0.8 eV. The larger ones among them had had about 50 to 65 starts on PET-MAD, where later ones have 112."], "first_starts_that_became_something_else_on_PET-MAD": {"CoO(CH3CCC(CH3)O)(acac)*": 2, "Co(CH3CCC(CH3)O)(acac)* + O*": 1}, "formation_energy_eV": {"reaction": "Co(solid) + 10 CH4(g) + 4 H2O(g) → Co(CH3C(O)CC(CH3)O)(acac)* + 17.5 H2(g)", "rev-vdW-DF2": 9.12, "r²SCAN+rVV10": 10.2, "optB88-vdW": 8.76, "RPBE": 13.34, "range": "4.58 eV, 44% of their mean size (1.44 eV without RPBE)", "signs": "agree"}, "in_rev-vdW-DF2": {"bonded": "Co to 2 Co and 2 Si; C to 1 Co (×2); C to 1 Si; O to 1 Si (×2)", "bonds_to_the_slab_Å": {"Co1–Si(s)": [2.16, 2.22], "Co1–Co(s)": [2.37, 2.65], "C8–Co(s)": [2.14], "C10–Si(s)": [1.92], "O15–Si(s)": [1.69], "O21–Si(s)": [1.76], "C22–Co(s)": [2.0]}, "own_bonds_Å": {"Co1–C6": 2.29, "C2–C6": 1.51, "Co1–O7": 1.91, "C6–O7": 1.3, "C6–C8": 1.46, "C8–C10": 1.54, "C10–C11": 1.51, "C10–O15": 1.44, "C16–C20": 1.49, "C20–O21": 1.33, "Co1–C22": 2.1, "C20–C22": 1.4, "C22–C23": 1.47, "C23–C24": 1.5, "Co1–O28": 2.14, "C23–O28": 1.25}, "bader_charge_e": -2.58, "bader_charges_e": {"Co1": 0.26, "C2": 0.01, "C6": 0.66, "O7": -1.08, "C8": -0.2, "C10": -0.11, "C11": 0.04, "O15": -1.29, "C16": 0.03, "C20": 0.6, "O21": -1.32, "C22": -0.33, "C23": 0.86, "C24": -0.01, "O28": -1.09}, "work_function_eV": {"clean": 5.1, "with_it": 4.41}, "d_band_centre_of_the_bonded_atoms_when_clean_eV": -1.16, "largest_move_of_a_slab_atom_Å": 0.37, "poses_and_their_eV_above_it_on_the_structures_mesh": [["Co to 2 Co and 2 Si; C to 1 Co (×2); C to 1 Si; O to 1 Si (×2)", 0.0], ["Co to 1 Co and 2 Si; C to 1 Co (×2); C to 1 Si (×2); O to 1 Si; O to 1 Co and 1 Si; C to 1 Co and 1 Si", 0.29], ["Co to 1 Co; C to 1 Si (×2); O to 1 Si (×2); C to 1 Co", 0.32], ["Co to 2 Si; C to 1 Co (×2); O to 1 Si", 0.34], ["Co to 1 Co and 1 Si; C to 1 Si (×2); O to 1 Si (×2); C to 1 Co and 1 Si; C to 2 Si; O to 1 Co", 1.25]], "structure_Å": "Co1 0.00 0.00 1.61; C2 1.09 2.45 3.40; H3 0.03 2.32 3.61; H4 1.24 3.39 2.85; H5 1.62 2.52 4.36; C6 1.61 1.25 2.65; O7 1.22 0.08 3.08; C8 2.70 1.28 1.68; H9 3.03 0.25 1.48; C10 3.94 2.18 1.65; C11 4.17 3.15 2.78; H12 4.25 2.60 3.74; H13 3.36 3.89 2.86; H14 5.11 3.69 2.61; O15 5.11 1.35 1.52; C16 -0.62 -3.22 3.87; H17 -1.23 -4.09 4.15; H18 -0.80 -2.38 4.56; H19 0.44 -3.52 3.96; C20 -0.89 -2.84 2.45; O21 -0.62 -3.82 1.59; C22 -1.31 -1.59 2.00; C23 -2.03 -0.66 2.89; C24 -3.24 -1.05 3.67; H25 -3.19 -2.09 4.03; H26 -3.41 -0.35 4.50; H27 -4.11 -0.99 2.99; O28 -1.63 0.53 2.89; Co(s) 1.30 1.77 0.13; Co(s) -1.19 -1.31 0.03; Si(s) 1.11 -0.59 -0.14; Si(s) -0.95 1.16 -0.03; Si(s) 3.41 2.82 -0.08; Si(s) 5.66 0.95 -0.02; Si(s) -1.20 -3.63 -0.07"}, "run_times": ["a search for a fragment's poses with the learned potential PET-MAD (148 atoms): 2,009 s on 16 vCPUs (AMD EPYC).", "relaxations with a learned potential, and not DFT (148 atoms): 42 s on one shared H100.", "rev-vdW-DF2 relaxation of a slab, 6 runs (120 to 148 atoms): 55 to 3,363 s each on 16 vCPUs (AMD EPYC, Intel Xeon).", "rev-vdW-DF2 single point on a slab, with a search for lower electronic states, 3 runs (120 to 148 atoms): 35 to 794 s each on 16 vCPUs (AMD EPYC, Intel Xeon).", "r²SCAN+rVV10 single point on a slab, with a search for lower electronic states, 2 runs (120 to 148 atoms): 339 to 394 s each on 16 vCPUs (AMD EPYC, Intel Xeon).", "optB88-vdW single point on a slab, with a search for lower electronic states, 2 runs (120 to 148 atoms): 44 to 70 s each on 16 vCPUs (AMD EPYC, Intel Xeon).", "RPBE single point on a slab, with a search for lower electronic states, 2 runs (120 to 148 atoms): 50 to 92 s each on 16 vCPUs (AMD EPYC, Intel Xeon).", "rev-vdW-DF2 force constants of an adsorbate by finite differences in the DFT code, 5 runs (148 atoms): 954 to 1,637 s each on 16 vCPUs (AMD EPYC, Intel Xeon)."]}